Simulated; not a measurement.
{"formula": "CaMg4Si3", "space_group": "P4/mmm", "property": "optical response and colour of a metal", "method": {"name": "r²SCAN", "program": "dft", "known_error": "In our tests on 21 metals, its reflectance near 633 nm missed the measured one by 4 percentage points in the median, but by 19 to 28 in copper, TiN and AuAl₂, and in an earlier test by 38 in VN."}, "notes": ["The spectrum is that of independent particles, without local fields or spin–orbit coupling. The free electrons' damping isn't calculated, but taken as 0.1 eV. The transitions between bands are smeared by 0.1 eV, and their lifetimes, which would smooth peaks and dips, are left out.", "A reflectance is a flat surface's at normal incidence, and the colour is that of its mirror reflection in daylight. They and ε are means over polarisations. The film is free-standing and has that mean ε, and the sunlight is AM1.5G. The sphere is far smaller than the wavelength, and a value for a range is a mean over photon energy.", "The lowest plasmon is taken as the first energy at which ε₁ rises through zero with an ε₂ under 2, or under 5 if that zero is sharp. The strongest peak of energy loss can lie far higher. Over 8 eV ε₁ often grazes zero, so the plasmon can be many eV wide, and another zero could have counted. Its energy hasn't been tested against measurement."], "values": {"unscreened_plasma_energy_of_free_electrons_eV": 1.99, "least_unscreened_plasma_energy_over_polarisations_eV": 1.77, "polarisation_of_plasmon_and_onset": "across c", "lowest_plasmon_eV": 13.52, "interband_onset_eV": null, "reflectance_percent": {"450 nm": 53, "550 nm": 50, "633 nm": 47, "650 nm": 46}, "permittivity_at_633_nm": {"ε1": 21, "ε2": 13}, "interband_ε2": {"0.5 eV": 1.1, "0.75 eV": 0.99, "1 eV": 1.7, "1.25 eV": 3.9, "1.5 eV": 8.1, "2 eV": 14, "3 eV": 23, "5 eV": 6.7}, "colour_CIELAB": {"L*": 76, "a*": -2, "b*": -3, "C*": 4}, "sunlight_absorbed_by_an_opaque_piece_percent": 56, "daylight_through_a_10_nm_film_percent": 20, "width_of_hyperbolic_range_eV": 0.01, "absorption_of_a_small_sphere_in_water_um2_per_um3": {"400 to 700 nm": 7.2, "700 to 1350 nm": 1.3}, "mean_interband_ε2_from_800_to_2500_nm": 2.9}, "structure": {"cell": {"a": 4.436, "c": 8.668}, "sites": [["Ca", "1a", 0, 0, 0], ["Mg", "4i", 0, 0.5, 0.316], ["Si", "1b", 0, 0, 0.5], ["Si", "2h", 0.5, 0.5, 0.1374]], "relaxed_in": "r²SCAN", "starting_structure": "a calculated one from the Alexandria database"}, "ground_state": {"method": "r²SCAN", "program": "dft", "energy_above_hull_meV_per_atom": 23, "magnetic_order": "none"}, "notes_on_the_results": {"notes": ["The free electrons' plasma energy is 1.99 eV (2.1 across c and 1.8 along c). The plasmon is given for light polarised across c, where the crystal conducts best. That polarisation's ε₁ first rises through zero at 0.54 eV, but with an ε₂ of 3.5 that is too damped to count as a plasmon. With such a loss a zero counts only if its width is under a fifth of its energy, and this one's width is 0.12 eV, which depends on the assumed damping. The lowest zero that is sharp, or has little loss, is the plasmon at 13.52 eV.", "Up to 8 eV, the mean ε₂ of the transitions between bands has a local peak of 26 at 2.6 eV. For light polarised across c, the ε₂ of the transitions between bands is already over 1 at 0.3 eV, the lowest energy that is looked at, so no onset is given. But it falls under 1 higher up. Counting only energies below 5 eV, it stays there longest from 0.53 eV, and that stretch ends at 0.76 eV. A clear window, in which it stays under 1 just above the plasmon, is looked for only where the plasmon lies under 5 eV.", "At 633 nm, depending on the polarisation, it reflects 45% across c and 50% along c, a contrast of 5 points.", "Between 0.5 and 5 eV, a small sphere of it in water absorbs with its most prominent peak at 0.51 eV, where its cross-section for each volume is 8.2 μm² per μm³ and ε is −2.2 + 4.3i for the polarisation that absorbs most. By 5 eV that cross-section has risen further, to 66. The sphere's plasmon needs ε₁ near −3.5 and a small ε₂.", "From 0.39 eV to 0.54 eV, ε₁ is negative for one polarisation and positive for another, and that is the widest of several such stretches. But to count as hyperbolic it has to be larger in size than ε₂ in both, and no such range is 0.05 eV wide. Within that stretch it comes nearest at 0.45 eV, where ε is −7.2 + 6.3i across c and 5.1 + 4.4i along c."]}, "run_times": {"this_property": ["r²SCAN single point with independent-particle optics (8 atoms, 384 k-points, 192-point k-mesh for the optics, 86 bands, k·p interpolation between the k-points): 44 s on 4 vCPUs (AMD EPYC)."]}}